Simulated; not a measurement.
{"formula": "Y6Ag2N", "space_group": "P2_1/c", "property": "Bader charges", "method": {"name": "r²SCAN, with Bader's analysis of the density", "program": "our DFT code", "known_error": "In our tests on over 100 crystals, our DFT code's and VASP's mean charges of an element differed by 0.01 e in the median, and by about 0.3 e at most, in perchlorates, where our DFT code's match a calculation with all the electrons."}, "notes": ["A Bader charge is not an oxidation state: in a salt it's usually smaller, and in an alloy it also counts how the atoms share the space.", "Our own script averages the atoms' charges, and gives any maximum of the density on a bond between two like atoms of a non-metal or metalloid to those atoms.", "Electrons between the atoms, as in an electride, count as an atom's unless the density has a maximum there."], "structure": {"cell": {"a": 6.74, "b": 6.906, "c": 11.761, "beta": 124.71}, "sites": [["Y", "4e", 0.1432, 0.0129, 0.2421], ["Y", "4e", 0.2599, 0.7262, 0.0502], ["Y", "4e", 0.3264, 0.2143, 0.0508], ["Ag", "4e", 0.2696, 0.042, 0.7496], ["N", "2a", 0, 0, 0]], "relaxed_in": "r²SCAN", "starting_structure": "a calculated one from the Alexandria database"}, "values": {"mean_charges_e": {"Y": 1.36, "Ag": -2.71, "N": -2.08}, "mean_basin_volumes_Å3": {"Y": 19.8, "Ag": 41.7, "N": 16.4}, "electrons_outside_the_atoms_per_formula_unit": 0.66}, "ground_state": {"method": "r²SCAN", "program": "our DFT code", "energy_above_hull_meV_per_atom": 23, "magnetic_order": "none"}, "notes_on_the_results": {"notes": ["The density has maxima away from the nuclei, whose 0.66 electrons per formula unit belong to no atom.", "The basins leave out 3% of the cell, where the density is under 0.001 electrons per bohr³ or belongs to no atom."]}, "run_times": {"this_property": ["Our DFT code, r²SCAN single point with Bader charges (18 atoms, 200 k-points): 20 s on 16 vCPUs (AMD EPYC)."]}}